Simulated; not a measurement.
{"formula": "La2Cu3Ga2", "space_group": "C2/m", "property": "electric field gradients and quadrupole couplings", "method": {"name": "r²SCAN", "program": "dft", "known_error": "In our tests on 74 crystals, 83 quadrupole couplings of various elements lay typically 10% from the measured ones, and within 25% four times in five, though small ones can be far off."}, "notes": ["The gradients are for atoms at rest. Vzz is the tensor's principal value of largest size. A coupling is the size of eQVzz/h, for the isotope's tabulated quadrupole moment Q (Stone, IAEA, INDC(NDS)-0833, 2021). A site's number counts its element's sites in the structure's order."], "caution": "Some of these results are doubtful; see the notes after them.", "structure": {"cell": {"a": 11.026, "b": 4.21, "c": 6.694, "beta": 108.97}, "sites": [["La", "4i", 0.3332, 0, 0.2771], ["Cu", "2a", 0, 0, 0], ["Cu", "4i", 0.0577, 0, 0.3737], ["Ga", "4i", 0.3937, 0, 0.8212]], "relaxed_in": "r²SCAN", "starting_structure": "a calculated one from the Alexandria database"}, "values": {"sites": {"La": {"Vzz_1e21_V_per_m2": -3.72, "asymmetry": 0.83, "isotope": "139La", "quadrupole_coupling_size_MHz": 18.5, "highest_NQR_line_MHz": 3.68}, "Cu1": {"Vzz_1e21_V_per_m2": 2.79, "asymmetry": 0.17, "Vzz_axis": "at 67° to its shortest bond (to Cu)", "isotope": "63Cu", "quadrupole_coupling_size_MHz": 14.8, "highest_NQR_line_MHz": 7.46}, "Cu2": {"Vzz_1e21_V_per_m2": 7.38, "asymmetry": 0.85, "Vzz_axis": "at 56° to its shortest bond (to Cu)", "isotope": "63Cu", "quadrupole_coupling_size_MHz": 39.3, "highest_NQR_line_MHz": 21.9}, "Ga": {"Vzz_1e21_V_per_m2": 3.59, "asymmetry": 0.21, "isotope": "69Ga", "quadrupole_coupling_size_MHz": 14.8, "highest_NQR_line_MHz": 7.47}}}, "ground_state": {"method": "r²SCAN", "program": "dft", "energy_above_hull_meV_per_atom": 69, "magnetic_order": "none"}, "notes_on_the_results": {"notes": ["By Löwdin's projections, Cu1's d orbitals hold 9.71 electrons, and dxy + dx²−y² − (dxz + dyz)/2 − dz² is −0.06, with z along the axis of Vzz; Cu2's d orbitals hold 9.72 electrons, and dxy + dx²−y² − (dxz + dyz)/2 − dz² is −0.01, with z along the axis of Vzz. These counts move charge from anions to cations, so they compare only between sites with like neighbours, and to about 0.03 electron. A positive imbalance makes Vzz more positive, but uneven p orbitals, which aren't counted, often outweigh it.", "At La and Ga, a coarser mesh of k-points may change the gradient by up to a quarter, or by 0.04 × 10²¹ V/m² where it is small.", "Where the asymmetry is near 1, Vzz's sign and axis say little.", "The remaining notes are on the crystal's structure and ground state.", "The crystal's relaxation moved far from the starting structure."]}, "run_times": {"this_property": ["r²SCAN single point with electric field gradients, 2 runs (7 atoms): 20 s (1,280 k-points) and 40 s (2,916 k-points) on 16 vCPUs (AMD EPYC).", "r²SCAN single point (7 atoms, 672 k-points): 16 s on 16 vCPUs (AMD EPYC).", "Together these used 20 vCPU-minutes."]}}